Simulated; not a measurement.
{"material": "amorphous Zr₇₂N₂₈", "family": "amorphous metals", "design": {"base": "Zr", "second": "N", "second_percent": 28, "third": null, "third_percent": 0, "fourth": null, "fourth_percent": 0}, "nominal_atomic_percent": {"N": 28.0, "Zr": 72.0}, "method": "One cell of this glass, which learned potentials quenched from the melt and DFT then relaxed. One cell's values scatter about the glass's. Where there is nitrogen, springs keep its atoms from pairing while a cell is hot, so a real melt might lose that nitrogen as gas. So fast a quench leaves more disorder than a real glass has, and the composition may really crystallise or unmix. VASP then calculated the cells in r²SCAN at one k-point, without spin. A cell counts as relaxed if no force is over 0.15 eV/Å. For the moduli, our DFT code relaxed the atoms of this cell further, to a tolerance of 0.01 eV/Å, in r²SCAN at one k-point, at VASP's volume and with spin treated as in VASP. No atom moved by more than 0.04 Å. Our DFT code then relaxed the atoms again under each of six strains, at ±1%. A cell gives no moduli if an atom then moves by over 0.15 Å. One k-point is coarse for a metal, so a finer mesh could move the moduli either way. The moduli are Voigt's averages, an upper bound. Neighbours are counted within the mean of their solid-angle shells (but within 0.4 Å of the sum of their covalent radii for a pair with N), and their means are over the atoms. The mean bond length averages each kind of bond's median. The formation energy is from the elements' crystals and molecules, whose runs had their own cutoff and k-meshes, with no correction.", "check_against_measurements": {"summary": "Against measurements on amorphous metals, this method's mean error, and its root-mean-square error in a change, were: density 3% high and 9% (31 cases); Young's modulus 9% low and 17% (58 cases, and 2 with no value). Over amorphous materials of all sorts, they were 1% high and 2% for 50 bond lengths, and 1% high and 13% for 53 coordination numbers. No formation energy or thermal conductivity was compared. Magnetisations were compared almost only for alloys rich in Fe, Co and Ni. The spins start parallel, so a dilute alloy can keep a moment here and really be no ferromagnet, as Co₄₅Y₅₅ did, with 0.12 T. Moduli for which DFT relaxed the atoms under strain, as here, weren't compared with measurements. In those that were, a learned potential proposed how the atoms shift, which relaxes them less fully, and so gives stiffer values. So this record's method is probably further below measured moduli, on average, than that comparison shows.", "properties": {"density": {"bar": "missed, with an error in a change of 9%, against a bar of 5.5% and 80% for predicting no change", "least_change_taken_as_resolved": "10%"}, "Young's modulus": {"bar": "unchecked", "least_change_taken_as_resolved": "22%"}}}, "atoms_in_the_cell": {"N": 28, "Zr": 72}, "density_g_per_cm3": 6.406, "youngs_modulus_gpa": 112.7, "mean_coordination": 10.94, "mean_bond_length_angstrom": 2.938, "formation_energy_ev_per_atom": -0.886, "bulk_modulus_gpa": 115.495, "shear_modulus_gpa": 42.135, "failures": [], "structure_from_the_learned_potential": {"cubic_cell_side_angstrom": 12.182, "positions_angstrom": {"N": [[8.819, 0.851, 5.338], [5.46, 7.787, 0.297], [4.541, 11.346, 7.989], [1.695, 4.016, 10.884], [5.721, 3.351, 6.911], [1.069, 8.602, 6.664], [7.279, 0.08, 3.196], [2.653, 3.475, 5.225], [8.422, 9.898, 4.339], [10.313, 1.549, 2.969], [10.293, 8.517, 1.096], [7.699, 1.489, 11.556], [10.223, 10.679, 8.185], [12.137, 3.04, 6.899], [9.375, 7.433, 5.298], [10.237, 8.057, 7.742], [5.711, 5.29, 3.284], [10.708, 1.673, 10.724], [2.355, 0.564, 10.977], [3.531, 7.726, 9.014], [9.57, 2.119, 7.646], [10.152, 5.852, 2.734], [4.86, 11.48, 1.775], [9.169, 9.999, 11.134], [2.524, 9.396, 0.862], [2.846, 9.972, 4.981], [0.46, 7.79, 9.833], [1.801, 11.728, 6.907]], "Zr": [[0.364, 8.927, 1.84], [11.171, 8.724, 11.252], [6.305, 5.035, 5.315], [10.871, 3.548, 2.384], [10.229, 4.201, 7.526], [4.706, 2.473, 5.233], [10.907, 6.583, 9.19], [0.671, 4.487, 5.443], [6.773, 0.491, 1.064], [5.593, 7.279, 2.533], [3.023, 2.409, 9.899], [8.901, 9.094, 9.229], [9.828, 10.612, 0.91], [1.371, 11.103, 12.138], [8.091, 2.164, 3.412], [2.979, 10.537, 2.802], [0.083, 0.305, 2.516], [3.602, 0.911, 0.655], [2.162, 7.789, 4.833], [8.669, 2.217, 9.751], [3.074, 7.295, 1.014], [3.505, 5.155, 3.922], [5.335, 3.466, 2.162], [3.833, 11.777, 5.952], [6.257, 4.46, 8.692], [1.702, 1.767, 6.467], [1.682, 6.934, 8.082], [5.504, 1.279, 8.017], [7.982, 3.501, 0.368], [10.255, 6.377, 0.664], [0.633, 1.857, 11.602], [3.508, 5.581, 9.999], [9.489, 11.719, 3.631], [8.289, 5.854, 10.416], [4.209, 11.587, 10.099], [5.101, 0.587, 3.396], [11.939, 9.374, 8.338], [1.521, 11.938, 9.035], [2.986, 9.564, 7.525], [8.432, 6.713, 7.309], [4.804, 9.086, 4.923], [7.299, 8.123, 5.076], [10.817, 3.922, 11.002], [5.715, 2.402, 10.994], [5.44, 8.098, 10.174], [0.328, 6.104, 2.862], [8.856, 0.008, 7.712], [0.777, 10.628, 5.379], [5.663, 5.644, 12.012], [9.589, 5.263, 4.762], [2.264, 8.762, 10.589], [2.768, 4.092, 0.62], [3.614, 4.314, 7.106], [6.872, 10.142, 2.73], [9.609, 9.6, 6.209], [7.08, 11.624, 5.337], [6.256, 10.113, 7.756], [9.826, 1.306, 0.572], [9.654, 8.129, 3.178], [2.272, 2.328, 3.288], [4.927, 7.07, 7.322], [11.472, 1.747, 8.633], [7.804, 8.412, 0.194], [7.531, 11.516, 10.746], [0.903, 4.134, 8.763], [4.715, 9.878, 0.381], [7.792, 2.567, 6.453], [10.608, 11.614, 10.252], [0.83, 6.066, 11.413], [7.876, 5.38, 2.473], [11.48, 7.346, 6.02], [10.751, 1.904, 5.333]]}}, "structure_relaxed_by_dft": {"cubic_cell_side_angstrom": 12.174, "positions_angstrom": {"N": [[8.813, 0.89, 5.322], [5.419, 7.784, 0.38], [4.534, 11.345, 8.011], [1.833, 4.069, 10.838], [5.74, 3.352, 6.847], [1.08, 8.566, 6.647], [7.31, 0.075, 3.218], [2.619, 3.485, 5.175], [8.443, 9.913, 4.401], [10.344, 1.554, 2.97], [10.259, 8.483, 1.085], [7.678, 1.459, 11.52], [10.162, 10.62, 8.2], [12.103, 3.004, 6.857], [9.394, 7.443, 5.266], [10.233, 8.028, 7.718], [5.741, 5.306, 3.047], [10.684, 1.673, 10.709], [2.342, 0.56, 10.995], [3.565, 7.747, 9.017], [9.538, 2.133, 7.61], [10.214, 5.86, 2.697], [4.85, 11.446, 1.823], [9.183, 9.947, 11.145], [2.489, 9.417, 0.869], [2.835, 9.919, 5.036], [0.481, 7.792, 9.821], [1.746, 11.702, 6.884]], "Zr": [[0.315, 9.013, 1.89], [11.231, 8.704, 11.255], [6.267, 5.074, 5.188], [10.873, 3.522, 2.32], [10.23, 4.2, 7.491], [4.647, 2.518, 5.205], [10.862, 6.581, 9.192], [0.742, 4.57, 5.516], [6.77, 0.448, 1.068], [5.602, 7.373, 2.57], [3.055, 2.41, 9.977], [8.899, 9.084, 9.252], [9.846, 10.601, 0.917], [1.368, 11.104, 12.158], [8.077, 2.171, 3.389], [2.961, 10.478, 2.869], [0.102, 0.322, 2.532], [3.601, 0.923, 0.683], [2.179, 7.705, 4.893], [8.634, 2.212, 9.713], [2.964, 7.313, 1.007], [3.481, 5.153, 3.845], [5.324, 3.337, 2.18], [3.789, 11.758, 5.972], [6.259, 4.449, 8.614], [1.656, 1.747, 6.374], [1.688, 6.934, 8.089], [5.463, 1.277, 8.013], [7.996, 3.454, 0.365], [10.203, 6.366, 0.613], [0.604, 1.877, 11.652], [3.552, 5.564, 10.018], [9.495, 11.735, 3.607], [8.176, 5.875, 10.404], [4.205, 11.586, 10.119], [5.123, 0.534, 3.457], [11.952, 9.361, 8.32], [1.565, 11.978, 9.028], [2.968, 9.554, 7.489], [8.413, 6.708, 7.308], [4.822, 9.116, 4.992], [7.326, 8.116, 5.082], [10.733, 3.925, 11.042], [5.735, 2.37, 10.962], [5.465, 8.062, 10.221], [0.358, 6.079, 2.804], [8.897, 0.018, 7.715], [0.745, 10.534, 5.376], [5.689, 5.646, 0.006], [9.593, 5.296, 4.698], [2.304, 8.758, 10.557], [2.705, 4.097, 0.655], [3.597, 4.327, 7.085], [6.943, 10.139, 2.759], [9.619, 9.609, 6.243], [7.14, 11.598, 5.378], [6.21, 10.074, 7.767], [9.803, 1.301, 0.578], [9.636, 8.201, 3.147], [2.229, 2.387, 3.236], [4.905, 7.041, 7.308], [11.427, 1.746, 8.627], [7.827, 8.414, 0.184], [7.527, 11.499, 10.743], [0.947, 4.072, 8.77], [4.722, 9.863, 0.434], [7.776, 2.595, 6.421], [10.599, 11.624, 10.268], [0.826, 6.022, 11.317], [7.889, 5.359, 2.402], [11.459, 7.355, 6.015], [10.728, 1.954, 5.301]]}}, "run_times": ["tight r²SCAN relaxation in our DFT code, 5 runs (100 atoms): 30 to 133 s each on 16 vCPUs (AMD EPYC, Intel Xeon).", "r²SCAN relaxations in our DFT code at a strain of each sign, 10 runs (100 atoms): 58 to 218 s each on 16 vCPUs (AMD EPYC, Intel Xeon)."]}